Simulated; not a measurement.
{"formula": "BaBr2", "space_group": "Pnma", "property": "the band gap in the modified Becke–Johnson potential, a semilocal stand-in for a hybrid", "method": {"name": "the mBJ potential, starting from the crystal as relaxed in r²SCAN+rVV10", "program": "VASP 6.6.1", "run_in": "mBJ", "in_general": "Tran and Blaha's potential (2009) is made for gaps. It is self-consistent on the ground state's structure and magnetic order, without spin–orbit coupling. In our tests against measured gaps, it erred by 0.2 eV without bias for 29 common s–p semiconductors, where r²SCAN was 0.55 too low. mBJ averaged 0.7 too low for wide-gap insulators, 0.4 for empty d shells and 1.3 for copper(I). Open d shells can be far off. VASP gives the potential and its levels, and our own scripts find the band edges.", "caveats": ["The authors of mBJ fitted its two parameters to the measured band gaps of 23 solids, and this crystal may have been among them."]}, "structure": {"cell": {"a": 8.232, "b": 4.932, "c": 9.921}, "sites": [["Ba", "4c", 0.2487, 0.25, 0.1199], ["Br", "4c", 0.0292, 0.25, 0.8294], ["Br", "4c", 0.1438, 0.25, 0.4312]], "relaxed_in": "r²SCAN+rVV10", "starting_structure": "a measured one from the Crystallography Open Database"}, "values": {"band_gap_in_mBJ_in_eV": 5.42, "excess_of_the_least_direct_gap_over_the_band_gap_in_mBJ_in_eV": 0}, "notes_on_the_results": {"notes": ["Band gap in mBJ, by VASP, on the structure that r²SCAN+rVV10 gave: 5.42 eV, direct, at Γ.", "The potential's strength c, which follows from the cell's mean of |∇ρ|/ρ, is 1.30. Becke and Johnson's own potential has c = 1.", "Band gap in r²SCAN+rVV10 itself, by our DFT code in the ground state: 4.66 eV, direct, at Γ."]}, "run_times": {"this_calculation": ["VASP, mBJ ground state and band-edge search (12 atoms, 24 k-points): 37 min on 16 vCPUs (Intel Xeon)."]}}